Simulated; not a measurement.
{"reaction": "[Al(H₂O)₆]³⁺ + C₆H₅O₃⁻ ⇌ [Al(C₆H₅O₃)(H₂O)₄]²⁺ + 2 H₂O", "what": "Binding of C₆H₅O₃⁻, to give Al(III) with 1 × maltolate, at a net charge of +2", "ligand": {"name": "maltolate", "as_a_neutral_molecule": "C₆H₆O₃", "SMILES_without_its_movable_protons,_and_with_its_donors_numbered": "Cc1occc(=[O:1])c1[O-:2]"}, "about": "An equilibrium in water at 25 °C and infinite dilution, of the sort that decides what wet etches, cleans and polishes dissolve and keep in solution. A complex here has one central atom, and is given in its lowest form found, with whatever number of bound waters that has. Ions and ligands are crossed to fill series, so many of these species would really precipitate, polymerise or react further, or form too slowly to be seen, and none of that is considered.", "series": ["Binding of C₆H₅O₃⁻, to give M(III) with 1 × maltolate, at a net charge of +2", "Binding of L, with a charge of −1, to give Al(III) with 1 × L, at a net charge of +2", "Binding of C₆H₅O₃⁻, to give Al(III) with n × maltolate, at a net charge of +3 − n"], "method": {"solvent": "There are two models of the water, both inside a continuum. The fuller one gives each solute 12 explicit outer waters, beyond any that are bound to its centre. The other has no outer waters. The continuum has no hydrogen bonds, and hydrates small or highly charged ions too weakly, so without outer waters a reaction that neutralises charge is often too favourable by many powers of ten.", "structures": "The learned potential OrbMol-v2, with a cheap continuum and corrections from DFT, searched the number of bound waters, the donors, the protons' places, the shape and the conformation. The lowest forms were then relaxed in B3LYP-D4 by PySCF, in C-PCM water with SMD's radii, with def2-SVP on H to F, def2-TZVP on heavier atoms (less the main groups' f functions), and diffuse functions on N, chalcogens and halogens. They were ranked by their free energy in ωB97M-V, the main method, less 8 kJ/mol for each bound water, which is our estimate of its gain from outer waters. The lowest was given outer waters, as were any close second and any likely form with one or two more bound waters, which may last only among outer ones. The lowest of those was then taken, by that method and the potential's vibrations, or by DFT's own where those were in doubt. It's used in every method. The model with no outer waters uses the form from which that cluster was begun, which needn't be its own lowest. Except under its clusters, a species is described below as it is with no outer waters.", "outer_waters": "The learned potential searched about 250 arrangements of the outer waters on that form, and B3LYP-D4 relaxed the whole of the likeliest cluster in which the solute keeps its protons and ligands. Its vibrations are from one-sided differences of DFT's forces, less the potential's estimate of their anharmonic error. A solute X has the chemical potential of X(H₂O)₁₂, less that of (H₂O)₁₂ at a twelfth of the liquid's concentration. One minimum so stands for the liquid's many arrangements. Bound waters may come off as it relaxes, which leaves more than 12 outer ones, and those further ones are subtracted at water's own chemical potential. The solute's conformation isn't searched again among the waters, so it may keep an inner hydrogen bond that they would really open. A free ligand, or an ion with only water's ligands, usually has the mean of two or three independent searches. Any CCSD(T) value with outer waters is ωB97M-V's, plus what CCSD(T) changes in the reaction without them, in which each proton is for this counted as H₃O⁺ less H₂O. There is none if a species has another form among the waters.", "free_energies": "All methods share the terms for nuclear motion: a rigid rotor with B3LYP-D4's unscaled harmonic vibrations, from differences of its forces, with Grimme's free-rotor entropy for modes under about 100 cm⁻¹. Small imaginary wavenumbers, which waters' nearly free turns often give, count as real. The terms include the spin's multiplicity and the symmetry number, which for a complex and its clusters is that of its donors on the nearest ideal polyhedron, halved if it's chiral and its ligand isn't. A linear complex has the whole molecule's, if that is larger. Other forms, conformers and orbital degeneracy aren't counted. Solutes are at 1 mol/L, and water is the pure liquid.", "energies": "Final energies are single points by PySCF, in the def2-TZVPD basis with density fitting, in SMD's continuum of water at 25 °C, with SMD18's radii for Br and I and at least 2 Å for each metal. Elements past Kr have def2's scalar-relativistic core potentials, and there is no other relativity, no spin–orbit coupling and no counterpoise correction. The second continuum is C-PCM, with 1.2 times the van der Waals radii (1.32 Å for H, and at least 2.4 Å for metals) and no surface tensions. The values in a vacuum are on the same structures. There most ions with two or more negative charges don't bind their last electrons, which only the basis holds in. CCSD(T) is a composite estimate of its basis limit in a vacuum, with ωB97M-V's solvation energy added: Hartree–Fock in quadruple zeta, MP2's correlation extrapolated from triple and quadruple zeta (both by PySCF), and Psi4's DLPNO-CCSD(T) less its local MP2 in triple zeta, with its normal cut-offs, but for a tight one on pairs and looser ones on triples. The bases are jun-cc-pV(n+d)Z for H, B to F and Al to Cl, cc-pwCVnZ for the d block, and aug-cc-pwCVnZ less its highest diffuse shell for the heavier p block, with core potentials from Cu on. The d block's outer cores and the heavier p block's d shells are correlated, and other cores are frozen. On 14 small reactions of ours, the local approximation was 0.014 eV (0.6% of their mean size) from canonical CCSD(T) on average, and at most 0.04 eV (3%), and bound every complex a little too weakly.", "water": "With outer waters, a water molecule's chemical potential is the step from (H₂O)₁₂ to (H₂O)₁₃, by the means of about 16 searches of each. Without them, it's that of one molecule in the continuum, at 55.34 mol/L.", "properties": "Charges, spins and Wiberg's bond orders are of ωB97M-V's orbitals in SMD, in intrinsic atomic orbitals that are built on the free atoms' Hartree–Fock orbitals. The frontier levels are that calculation's too, where the lowest empty one is often a diffuse state, and the dipole is about the centre of mass.", "tests": "Of 464 species that were searched again with twice the starts, 13 came out over 14 kJ/mol lower with outer waters, which is 2.5 powers of ten in a constant, and 13 as much higher. The largest fall was 25 kJ/mol. Of 925 searches of outer waters on ions that had several, 1 ended over 25 kJ/mol above their middle one, or the lower of two. Such a stray is left out, but wouldn't be noticed in a complex with a ligand, which nearly always has only one. In 189 reactions with no outer waters, ωB97M-V/def2-QZVPPD was 2.9 kJ/mol from the main method on average (4.2% of their free energies' mean size). In 189 reactions with no outer waters, ωB97M-V by Psi4 was 0.9 kJ/mol from the main method on average (1.3% of their free energies' mean size).", "runs": "The runs below include those on rival forms, whose warnings needn't apply to the forms that are used."}, "results": [{"model": "with 12 outer waters", "equation": "[Al(H₂O)₆]³⁺ + C₆H₅O₃⁻ ⇌ [Al(C₆H₅O₃)(H₂O)₄]²⁺ + 2 H₂O", "known_error": "Against 553 binding constants that were measured, or follow from measured constants, ωB97M-V's values with 12 outer waters were 2.5 powers of ten off on average (50% of their mean size), with a mean error of +1.8. The other methods' average misses were: PBE0-D3(BJ) 3.3, r²SCAN-D4 2.9, CCSD(T) 2.5 (on 131). Between like-charged cases that differ only in the ion or the ligand, the 2741 changes were off by 67% of their measured mean size, and 92% of the 1754 of a power of ten or more had the right sign. Within one oxidation state, the 2708 changes were off by 67% of their measured mean size, and 92% of the 1736 of a power of ten or more had the right sign. The check of ωB97M-V, whose marks were 2 powers of ten, 50% and 85%, was missed. For the 172 with a ligand that we class, like this one, as binding by two donors, the mean error was +2.3, with a standard deviation of 1.8. For the 51 with this case's charges, the mean error was +0.3, with a standard deviation of 2.1. For the 10 with this ion, the mean error was +3.8, with a standard deviation of 4.7. Too few have this ligand to give an error for those.", "scatter": "Independent searches of one solute's outer waters scatter by about 6 kJ/mol, which here is a standard deviation of about 1.3 in the value.", "log₁₀ K of binding": {"ωB97M-V": 12.6, "PBE0-D3(BJ)": 13.4, "r²SCAN-D4": 11.7, "CCSD(T)": 11.5}, "agreement": "The 4 methods agree in sign, and span 1.9, or 15% of ωB97M-V's value. They share the structures and the model of the water, whose errors aren't in that spread."}, {"model": "with no outer waters", "equation": "[Al(H₂O)₆]³⁺ + C₆H₅O₃⁻ ⇌ [Al(C₆H₅O₃)(H₂O)₄]²⁺ + 2 H₂O", "known_error": "Against 553 binding constants that were measured, or follow from measured constants, ωB97M-V's values with no outer waters were 9.3 powers of ten off on average (185% of their mean size), with a mean error of +9.3. The other methods' average misses were: PBE0-D3(BJ) 10.0, r²SCAN-D4 10.1, LC-ωPBE-D3(BJ) 10.4, CCSD(T) 9.1 (on 188). Between like-charged cases that differ only in the ion or the ligand, the 2741 changes were off by 121% of their measured mean size, and 93% of the 1754 of a power of ten or more had the right sign. Within one oxidation state, the 2708 changes were off by 120% of their measured mean size, and 93% of the 1736 of a power of ten or more had the right sign. The check of ωB97M-V, whose marks were 2 powers of ten, 50% and 85%, was missed. For the 172 with a ligand that we class, like this one, as binding by two donors, the mean error was +9.8, with a standard deviation of 4.6. For the 51 with this case's charges, the mean error was +10.5, with a standard deviation of 5.4. For the 10 with this ion, the mean error was +20.4, with a standard deviation of 11.9. Too few have this ligand to give an error for those.", "log₁₀ K of binding": {"ωB97M-V": 25.5, "PBE0-D3(BJ)": 24.9, "r²SCAN-D4": 24.0, "LC-ωPBE-D3(BJ)": 25.9, "CCSD(T)": 24.4}, "agreement": "The 5 methods agree in sign, and span 1.9, or 7% of ωB97M-V's value. They share the structures and the model of the water, whose errors aren't in that spread.", "in_another_continuum": {"ωB97M-V in C-PCM": 34.8}}], "free_energy's_parts_kJ_per_mol": {"ωB97M-V energy in a vacuum": -1480.9, "ωB97M-V SMD solvation": 1345.7, "B3LYP-D4 nuclear motion, with spin and symmetry": -10.1, "total with no outer waters": -145.3, "ωB97M-V change to the model with outer waters": 73.6, "total with 12 outer waters": -71.7}, "species": [{"species": "[Al(H₂O)₆]³⁺", "spin": "singlet", "coordination_number": 6, "shape": "octahedral", "bonds_to_the_centre": [{"donor": "H₂O", "B3LYP-D4_lengths_Å": [1.901, 1.901, 1.902, 1.902, 1.902, 1.903], "ωB97M-V_bond_orders": [0.38, 0.38, 0.38, 0.38, 0.37, 0.38]}], "ωB97M-V_charges_e": {"Al": 1.6, "H₂O, on average": 0.23}, "most_positive_proton": {"on": "O", "ωB97M-V_charge_e": 0.462, "B3LYP-D4_bond_length_Å": 0.973}, "ωB97M-V_levels_eV": {"highest filled": -13.354, "lowest empty": 0.156}, "ωB97M-V_dipole_D": 2.11, "ωB97M-V_SMD_solvation_energy_kJ_per_mol": -1971.8, "CCSD_T1_diagnostic": 0.008, "B3LYP-D4_zero_point_energy_kJ_per_mol": 400.5, "B3LYP-D4_symmetric_stretch_of_the_bonds_to_the_centre_cm⁻¹": 475, "symmetry_number": 24, "searched": {"relaxations by the learned potential": 264, "constitutions ranked by DFT": 7, "forms that DFT began to relax": 2}, "its_clusters_with_outer_waters": [{"hydrogen_bonds_given_to_the_outer_waters": 12, "hydrogen_bonds_taken_from_them": 1, "ωB97M-V_charge_on_them_e": 1.05, "B3LYP-D4_bonds_to_the_centre_Å": {"H₂O": [1.897, 1.899, 1.904, 1.906, 1.91, 1.936]}, "ωB97M-V_chemical_potential_less_that_with_no_outer_waters_kJ_per_mol": -100.9}, {"hydrogen_bonds_given_to_the_outer_waters": 12, "hydrogen_bonds_taken_from_them": 1, "ωB97M-V_charge_on_them_e": 1.06, "B3LYP-D4_bonds_to_the_centre_Å": {"H₂O": [1.897, 1.903, 1.908, 1.912, 1.913, 1.917]}, "ωB97M-V_chemical_potential_less_that_with_no_outer_waters_kJ_per_mol": -102.1}, {"hydrogen_bonds_given_to_the_outer_waters": 12, "hydrogen_bonds_taken_from_them": 1, "ωB97M-V_charge_on_them_e": 1.04, "B3LYP-D4_bonds_to_the_centre_Å": {"H₂O": [1.903, 1.906, 1.907, 1.907, 1.916, 1.925]}, "ωB97M-V_chemical_potential_less_that_with_no_outer_waters_kJ_per_mol": -100.4}]}, {"species": "C₆H₅O₃⁻", "spin": "singlet", "ωB97M-V_most_negative_donor's_charge_e": -0.86, "ωB97M-V_levels_eV": {"highest filled": -7.377, "lowest empty": 1.09}, "ωB97M-V_dipole_D": 13.27, "ωB97M-V_SMD_solvation_energy_kJ_per_mol": -294.1, "CCSD_T1_diagnostic": 0.0178, "B3LYP-D4_zero_point_energy_kJ_per_mol": 259.9, "symmetry_number": 1, "searched": {"relaxations by the learned potential": 132, "constitutions ranked by DFT": 1, "forms that DFT began to relax": 4}, "its_clusters_with_outer_waters": [{"hydrogen_bonds_given_to_the_outer_waters": 0, "hydrogen_bonds_taken_from_them": 5, "ωB97M-V_charge_on_them_e": -0.43, "ωB97M-V_chemical_potential_less_that_with_no_outer_waters_kJ_per_mol": -22.9}, {"hydrogen_bonds_given_to_the_outer_waters": 0, "hydrogen_bonds_taken_from_them": 5, "ωB97M-V_charge_on_them_e": -0.38, "ωB97M-V_chemical_potential_less_that_with_no_outer_waters_kJ_per_mol": -21.8}, {"hydrogen_bonds_given_to_the_outer_waters": 0, "hydrogen_bonds_taken_from_them": 5, "ωB97M-V_charge_on_them_e": -0.41, "ωB97M-V_chemical_potential_less_that_with_no_outer_waters_kJ_per_mol": -21.7}]}, {"species": "[Al(C₆H₅O₃)(H₂O)₄]²⁺", "spin": "singlet", "coordination_number": 6, "shape": "octahedral", "opposite_each_other": ["H₂O and H₂O", "H₂O and carbonyl O of C₆H₅O₃", "H₂O and phenolic O of C₆H₅O₃"], "bonds_to_the_centre": [{"donor": "phenolic O of C₆H₅O₃", "B3LYP-D4_lengths_Å": [1.837], "ωB97M-V_bond_orders": [0.47]}, {"donor": "carbonyl O of C₆H₅O₃", "B3LYP-D4_lengths_Å": [1.894], "ωB97M-V_bond_orders": [0.41]}, {"donor": "H₂O", "B3LYP-D4_lengths_Å": [1.913, 1.926, 1.944, 1.948], "ωB97M-V_bond_orders": [0.36, 0.36, 0.35, 0.35]}], "ωB97M-V_charges_e": {"Al": 1.52, "C₆H₅O₃": -0.41, "H₂O, on average": 0.22}, "most_positive_proton": {"on": "O", "ωB97M-V_charge_e": 0.459, "B3LYP-D4_bond_length_Å": 0.973}, "ωB97M-V_levels_eV": {"highest filled": -8.873, "lowest empty": 0.197}, "ωB97M-V_dipole_D": 16.53, "ωB97M-V_SMD_solvation_energy_kJ_per_mol": -858.6, "CCSD_T1_diagnostic": 0.0134, "B3LYP-D4_zero_point_energy_kJ_per_mol": 539.3, "symmetry_number": 1, "searched": {"relaxations by the learned potential": 176, "constitutions ranked by DFT": 23, "forms that DFT began to relax": 9}, "B3LYP-D4_harmonic_wavenumbers_cm⁻¹": "50 72 87 118 152 158 171 176 188 197 217 225 228 241 266 272 280 306 337 351 358 367 371 380 387 479 485 515 518 540 548 561 604 669 692 722 732 748 755 770 845 864 942 968 1033 1071 1108 1218 1283 1304 1369 1397 1416 1421 1491 1558 1590 1591 1596 1602 1611 1658 3034 3107 3168 3232 3252 3728 3731 3732 3736 3799 3802 3803 3806", "B3LYP-D4_atoms_Å": "Al 0.000 0.000 0.000; C -3.419 0.546 -3.404; C -2.132 1.235 -3.135; O -1.835 2.227 -4.009; C -0.725 2.957 -3.926; C 0.206 2.759 -2.946; C -0.042 1.739 -2.000; O 0.730 1.424 -1.014; C -1.250 0.964 -2.113; O -1.405 0.028 -1.184; H -3.414 0.103 -4.413; H -3.583 -0.248 -2.664; H -4.255 1.262 -3.355; H -0.658 3.706 -4.715; H 1.106 3.373 -2.904; O -0.699 -1.445 1.063; O 0.957 -1.333 -1.041; O 1.538 0.078 1.135; O -0.903 1.226 1.214; H -1.501 -1.314 1.598; H -0.738 -2.346 0.698; H 1.643 -1.893 -0.639; H 0.469 -1.881 -1.679; H 1.526 -0.322 2.021; H 2.073 0.889 1.182; H -0.694 1.248 2.164; H -1.865 1.344 1.127", "its_clusters_with_outer_waters": [{"hydrogen_bonds_given_to_the_outer_waters": 8, "hydrogen_bonds_taken_from_them": 3, "ωB97M-V_charge_on_them_e": 0.57, "B3LYP-D4_bonds_to_the_centre_Å": {"phenolic O of C₆H₅O₃": [1.903], "carbonyl O of C₆H₅O₃": [1.932], "H₂O": [1.882, 1.899, 1.921, 1.938]}, "ωB97M-V_chemical_potential_less_that_with_no_outer_waters_kJ_per_mol": -67.7}], "the_first_cluster's_B3LYP-D4_atoms_Å": "Al 0.000 0.000 0.000; C -3.867 0.325 -3.024; C -2.632 1.134 -2.872; O -2.537 2.176 -3.732; C -1.498 3.010 -3.744; C -0.442 2.872 -2.890; C -0.479 1.803 -1.964; O 0.433 1.531 -1.096; C -1.618 0.928 -1.963; O -1.584 -0.044 -1.054; H -4.080 0.154 -4.090; H -3.753 -0.639 -2.514; H -4.730 0.853 -2.584; H -1.596 3.787 -4.503; H 0.396 3.567 -2.928; O -0.577 -1.530 0.966; O 0.897 -1.170 -1.258; O 1.612 0.193 0.952; O -0.785 1.186 1.291; H -1.353 -1.508 1.588; H 0.095 -2.169 1.332; H 1.629 -1.763 -0.932; H 0.273 -1.736 -1.783; H 1.621 -0.109 1.907; H 2.527 -0.011 0.602; H -0.815 0.918 2.247; H -1.632 1.677 1.088; O 4.966 1.771 -1.000; H 5.150 1.596 -1.936; H 4.126 2.298 -0.994; O -3.077 2.412 0.736; H -3.451 2.874 1.502; H -3.600 1.583 0.648; O 2.897 -2.649 -0.256; H 3.377 -3.290 -0.801; H 3.525 -1.906 -0.062; O 4.136 -0.378 0.420; H 4.388 -0.250 1.366; H 4.524 0.371 -0.103; O -3.866 -0.197 0.419; H -3.083 -0.255 -0.186; H -4.619 -0.546 -0.080; O 2.630 3.186 -0.866; H 2.555 3.616 0.000; H 1.845 2.594 -0.925; O 1.341 -3.098 1.933; H 1.984 -3.084 1.181; H 1.170 -4.030 2.135; O -1.164 -2.389 -2.509; H -1.432 -3.229 -2.106; H -1.649 -1.699 -2.010; O -0.918 0.234 3.807; H -1.232 0.783 4.541; H -1.658 -0.375 3.577; O 1.642 -0.766 3.424; H 0.754 -0.466 3.722; H 1.528 -1.691 3.115; O -2.728 -1.388 2.560; H -3.307 -1.000 1.854; H -3.135 -2.227 2.823; O 4.363 -0.053 3.141; H 4.916 -0.669 3.644; H 3.440 -0.288 3.376"}], "run_times": ["a search by a learned potential (OrbMol-v2, with a cheap continuum), with single points by B3LYP-D4 in C-PCM water in PySCF, 3 runs (3 to 22 atoms): 18 to 154 s each on 8 vCPUs (AMD EPYC).", "relaxation of the likeliest forms by B3LYP-D4 in C-PCM water, in PySCF (19 atoms): 181 s on 8 vCPUs (AMD EPYC).", "a search by a learned potential (OrbMol-v2, with a cheap continuum), with single points and forces by B3LYP-D4 in C-PCM water in PySCF, 2 runs (22 to 30 atoms): 209 to 1,306 s each on 8 vCPUs (AMD EPYC, Intel Xeon).", "relaxation of the likeliest forms by B3LYP-D4 in C-PCM water, in PySCF, 2 runs (3 to 14 atoms): 17 to 146 s each on 4 vCPUs (AMD EPYC).", "vibrations by B3LYP-D4 in C-PCM water, in PySCF, 2 runs (3 to 14 atoms): 5 to 572 s each on 4 vCPUs (AMD EPYC).", "def2-TZVPD single points in PySCF, in four functionals in SMD water, and in ωB97M-V also in C-PCM and a vacuum, 5 runs (3 to 19 atoms): 11 to 434 s each on 4 vCPUs (AMD EPYC, Intel Xeon).", "vibrations by B3LYP-D4 in C-PCM water, in PySCF, 2 runs (19 to 27 atoms): 289 to 951 s each on 16 vCPUs (AMD EPYC).", "a search of outer waters by a learned potential (OrbMol-v2, with a cheap continuum), 7 runs (50 to 63 atoms): 811 to 1,470 s each on 32 vCPUs (AMD EPYC).", "relaxation with outer waters by B3LYP-D4 in C-PCM water, in PySCF, 6 runs (50 to 55 atoms): 469 to 1,663 s each on 16 vCPUs (AMD EPYC).", "vibrations with outer waters by B3LYP-D4 in C-PCM water, in PySCF, 15 runs (50 to 63 atoms): 1,047 to 2,736 s each on 32 vCPUs (AMD EPYC, Intel Xeon).", "def2-TZVPD single points in PySCF, in three functionals in SMD water, 6 runs (50 to 55 atoms): 827 to 2,255 s each on 16 vCPUs (AMD EPYC, Intel Xeon).", "relaxation of the likeliest forms by B3LYP-D4 in C-PCM water, in PySCF (30 atoms): 1,060 s on 16 vCPUs (AMD EPYC).", "def2-TZVPD single points in PySCF, in four functionals in SMD water, and in ωB97M-V also in C-PCM and a vacuum, 4 runs (27 to 30 atoms): 601 to 1,116 s each on 8 vCPUs (AMD EPYC, Intel Xeon).", "relaxation with outer waters by B3LYP-D4 in C-PCM water, in PySCF (63 atoms): 635 s on 32 vCPUs (AMD EPYC).", "def2-TZVPD single points in PySCF, in three functionals in SMD water (63 atoms): 1,824 s on 32 vCPUs (AMD EPYC)."]}